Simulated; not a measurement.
{"formula": "CeO2", "space_group": "Fm-3m", "property": "a dopant's or impurity's charge states, levels and formation energy", "of": {"defect": "Cl on O's site"}, "series": ["Guests on O's site in CeO2 (Fm-3m)", "Cl on O's site in different crystals"], "results": {"r²SCAN": {"method": {"name": "r²SCAN supercell at one k-point, searched from several starting structures in PBEsol, corrected for its size, and set against HSE06's band edges, with the energies of the states that are stable or nearly so from a larger supercell of 117 atoms", "program": "VASP 6.6.1 for the supercells and the alignment of the band edges, and our DFT code for the host's permittivities, gap in HSE06 and competing phases, with our own scripts for the search, the relaxations and the size correction", "known_error": "As it's run here, 16 levels of single donors were 0.12 eV from measured ones on average, or 39% of their mean depth. It gave no value for 4 more, which may be the harder ones. The tests of the method as it's run here weren't blind: the calculation, and our rules for which values count, were refined after results on those cases had been seen, though nothing was fitted to them. With earlier builds and no larger supercell, a blind test missed our pass mark on 20 donors, whose depths were 0.15 eV from measured ones on average (75% of the mean depth). Formation energies were checked only for 8 interstitial 3d metals in Si, and were 0.43 eV (16%) from measured ones on average, and mostly too low.", "formation_energies": "They are VASP's, all lowered by 0.14 eV, which is our DFT code's difference from it on single points at a charge of +1, each with its own elements. That is because VASP's PAW files here are lighter."}, "values": {"host_band_gap_in_HSE06_eV": 3.63, "stable_charges": [1], "further_charges_may_be_stable": true, "transition_levels": [], "formation_energy_with_fermi_level_at_valence_band_top_eV": {"+1": 0.67}, "formation_energy_with_fermi_level_in_mid_gap_eV": 2.48, "growth_for_these_energies": {"chemical_potentials_from_elements_at_0_K_eV": {"Cl": 0.0, "O": 0.0}}}, "bader_charges": {"method": "Bader's partition of r²SCAN's density in our DFT code, on VASP's structures and spins, in units of e. They are usually much smaller than formal charges.", "by_the_cell's_charge": {"+1": {"guest": -0.6, "atom_that_it_replaces": -1.2, "nearest_neighbours": [{"element": "Ce", "count": 4, "mean_charge": 2.37, "in_the_perfect_crystal": 2.41}, {"element": "O", "count": 6, "mean_charge": -1.19, "in_the_perfect_crystal": -1.2}]}}}, "second_code": {"method": "Our DFT code repeated the stable states in r²SCAN as single points on VASP's structures and spins, with its own PAW files and its own energies of the elements. It then searched each for a lower electronic state, with the spin free and the atoms held. The structures, the band edges, any change in a larger supercell and any hydrogen-like estimate are taken from the first calculation, so those aren't checked. For a localised carrier only the closed shell at its structure was repeated, since its energy is taken from that.", "formation_energy_from_the_elements_in_mid_gap": {"VASP_eV": 2.62, "dft_eV": 2.48, "difference_as_percent": -5.2}, "search_by_charge": {"+1": "It found no state more than 0.05 eV lower."}}}, "HSE06": {"method": {"name": "HSE06 supercell at one k-point, with the atoms relaxed from where r²SCAN left them after a search in PBEsol, and corrected for its size, with r²SCAN's changes of energy in a larger supercell of 117 atoms", "program": "Our DFT code, after the semilocal runs in VASP 6.6.1, with our own scripts for the search, the relaxations and the size correction", "known_error": "As it's run here, 19 levels of single donors were 0.10 eV from measured ones on average, or 32% of their mean depth. It gave no value for 1 more, which may be the harder ones. The tests of the method as it's run here weren't blind: the calculation, and our rules for which values count, were refined after results on those cases had been seen, though nothing was fitted to them. With an earlier build of VASP, no larger supercell and the atoms held, a blind test missed our pass mark on 20 donors, whose depths were 0.13 eV from measured ones on average (59% of the mean depth)."}, "values": {"host_band_gap_eV": 3.63, "stable_charges": null, "transition_levels": [{"charges": "+1/0", "above_valence_band_eV": null, "below_conduction_band_eV": null}]}}, "DD-RSH-CAM": {"method": {"name": "DD-RSH-CAM supercell at one k-point, with the atoms relaxed from where r²SCAN left them after a search in PBEsol, and corrected for its size, with r²SCAN's changes of energy in a larger supercell of 117 atoms", "program": "Our DFT code, after the semilocal runs in VASP 6.6.1, with our own scripts for the search, the relaxations and the size correction", "known_error": "As it's run here, 20 levels of single donors were 0.15 eV from measured ones on average, or 50% of their mean depth, and mostly too deep. The tests of the method as it's run here weren't blind: the calculation, and our rules for which values count, were refined after results on those cases had been seen, though nothing was fitted to them. With an earlier build of VASP, no larger supercell and the atoms held, a blind test missed our pass mark on 17 donors, whose depths were 0.19 eV from measured ones on average (79% of the mean depth)."}, "values": {"host_band_gap_eV": 5.13, "stable_charges": null, "transition_levels": [{"charges": "+1/0", "above_valence_band_eV": null, "below_conduction_band_eV": null}]}}}, "agreement": "This defect has settled charges or levels only in r²SCAN, so no other functional confirms them.", "formation_energy_from_the_elements_in_mid_gap": {"about": "The guest comes from its element at 0 K, and any atom that it replaces returns to its own, so no compound limits their chemical potentials. The Fermi level is in the middle of HSE06's gap, and each method has its own lowest charge there. The elements have r²SCAN's structures and magnetic orders in each method, but for weak moments and moves worth under 0.05 eV, and any change that r²SCAN found in a larger supercell is added in each. Unless it's noted otherwise, the r²SCAN and rev-vdW-DF2 values are VASP's, shifted by our DFT code's difference from it on single points in r²SCAN. The HSE06 value comes from the same code and supercells as its levels, with no dispersion forces. The rev-vdW-DF2 value comes from single points in VASP on r²SCAN's structures and spins, at each charge within 0.5 eV of the lowest in r²SCAN. HSE06's and rev-vdW-DF2's formation energies haven't been checked against measurements.", "r²SCAN": {"program": "VASP, shifted towards our DFT code", "charge": 1, "energy_eV": 2.48}, "HSE06": {"program": "our DFT code", "charge": 1, "energy_eV": 2.05, "by_charge_with_fermi_level_at_valence_band_top_eV": {"+1": 0.24}}, "rev-vdW-DF2": {"program": "VASP, shifted towards our DFT code", "charge": 1, "energy_eV": 2.56}, "agreement": {"on_the_sign": "they agree", "spread_eV": 0.51, "spread_as_percent_of_the_mean_size": 22}}, "explaining_quantities": {"about": "These are for the first supercell, and the charges that came out stable, except those whose energy is only an estimate. Each functional relaxes from the last one's structure, and stops once it's predicted to gain under 8 meV more (16 in r²SCAN, after its first step), so distances may be a few hundredths of an Å off its own minimum, or still the last one's. One k-point can split bonds that should be equal, by as much as 6% for a soft centre in a narrow gap, and so a splitting of that size doesn't show a real distortion. A guest's move off its site may be false too. Orbitals are Kohn–Sham ones at the supercell's one k-point, which misses the band edges, and count from that functional's own valence-band top with no correction for the cell's charge, so they aren't transition levels. The nearest atoms needn't all be bonded.", "host_band_edges_on_r²SCAN's_structure_with_the_mean_potentials_aligned": {"r²SCAN": {"valence_band_top_eV": 0.0, "conduction_band_bottom_eV": 2.16}, "HSE06": {"valence_band_top_eV": -0.56, "conduction_band_bottom_eV": 3.07}}, "host_static_permittivity_in_r²SCAN_principal_values": [28.2, 28.2, 28.2], "r²SCAN": {"moments_and_shares": "within VASP's atomic spheres", "nearest_atoms_of_the_replaced_atom_Å": {"Ce": [2.35, 2.35, 2.35, 2.35], "O": [2.72, 2.72, 2.72, 2.72, 2.72, 2.72]}, "by_charge": {"+1": {"no_atom_moved_in_this_functional": true, "nearest_atoms_Å": {"Ce": [2.6, 2.61, 2.61, 2.61], "O": [2.76, 2.76, 2.76, 2.76, 2.76, 2.76]}, "guest_off_its_site_Å": 0.0, "largest_move_of_a_host_atom_Å": 0.25, "the_cell's_moment_μB": 0, "highest_filled_orbital": {"eV": -0.23, "percent_on_the_guest": 1}, "lowest_empty_orbital": {"eV": 2.19, "percent_on_the_guest": 0}}, "0": {"is_settled": false, "nearest_atoms_Å": {"Ce": [2.6, 2.61, 2.61, 2.63], "O": [2.74, 2.75, 2.75, 2.8, 2.8, 2.8]}, "guest_off_its_site_Å": 0.03, "largest_move_of_a_host_atom_Å": 0.27, "percent_of_the_trapped_carrier_on_the_guest": 0}}}, "HSE06": {"moments_and_shares": "Hirshfeld's and Voronoi's, in our DFT code", "nearest_atoms_of_the_replaced_atom_Å": {"Ce": [2.35, 2.35, 2.35, 2.35], "O": [2.72, 2.72, 2.72, 2.72, 2.72, 2.72]}, "by_charge": {"+1": {"is_settled": false, "nearest_atoms_Å": {"Ce": [2.63, 2.63, 2.63, 2.63], "O": [2.78, 2.78, 2.78, 2.78, 2.79, 2.79]}, "guest_off_its_site_Å": 0.0, "largest_move_of_a_host_atom_Å": 0.28, "the_cell's_moment_μB": 0, "highest_filled_orbital": {"eV": -0.25, "percent_on_the_guest": 3}, "lowest_empty_orbital": {"eV": 3.7, "percent_on_the_guest": 0}}, "0": {"is_settled": false, "nearest_atoms_Å": {"Ce": [2.61, 2.61, 2.61, 2.67], "O": [2.74, 2.76, 2.76, 2.84, 2.85, 2.85]}, "guest_off_its_site_Å": 0.07, "largest_move_of_a_host_atom_Å": 0.29, "the_cell's_moment_μB": 1, "moment_on_the_guest_μB": 0.0, "highest_filled_orbital": {"eV": 2.79, "percent_on_the_guest": 1}, "lowest_empty_orbital": {"eV": 3.71, "percent_on_the_guest": 0}}}}, "DD-RSH-CAM": {"moments_and_shares": "Hirshfeld's and Voronoi's, in our DFT code", "nearest_atoms_of_the_replaced_atom_Å": {"Ce": [2.35, 2.35, 2.35, 2.35], "O": [2.72, 2.72, 2.72, 2.72, 2.72, 2.72]}, "by_charge": {"+1": {"is_settled": false, "nearest_atoms_Å": {"Ce": [2.64, 2.65, 2.65, 2.65], "O": [2.79, 2.79, 2.8, 2.8, 2.8, 2.8]}, "guest_off_its_site_Å": 0.0, "largest_move_of_a_host_atom_Å": 0.29, "the_cell's_moment_μB": 0, "highest_filled_orbital": {"eV": -0.26, "percent_on_the_guest": 6}, "lowest_empty_orbital": {"eV": 5.17, "percent_on_the_guest": 0}}, "0": {"is_settled": false, "nearest_atoms_Å": {"Ce": [2.62, 2.63, 2.63, 2.66], "O": [2.75, 2.77, 2.77, 2.85, 2.87, 2.87]}, "guest_off_its_site_Å": 0.08, "largest_move_of_a_host_atom_Å": 0.3, "the_cell's_moment_μB": 1, "moment_on_the_guest_μB": 0.01, "highest_filled_orbital": {"eV": 1.88, "percent_on_the_guest": 1}, "lowest_empty_orbital": {"eV": 5.17, "percent_on_the_guest": 1}}}}}, "structure": {"host": {"relaxed_in": "r²SCAN", "relaxed_by": "our DFT code", "cell": {"a": 5.438}, "sites": [["Ce", "4a", 0, 0, 0], ["O", "8c", 0.25, 0.25, 0.25]], "starting_structure": "a measured one from the Crystallography Open Database"}, "defect_in_r²SCAN": {"supercell_vectors_Å": [[-2.719, 5.438, 8.156], [8.156, 5.438, 2.719], [-8.156, 5.438, -2.719]], "the_16_nearest_atoms_from_the_guest_by_charge_Å": {"+1": [["Ce", 1.49, 1.52, -1.5], ["Ce", -1.5, -1.52, -1.49], ["Ce", 1.5, -1.52, 1.49], ["Ce", -1.5, 1.52, 1.5], ["O", -0.01, 0.02, 2.76], ["O", -2.76, -0.03, -0.01], ["O", 2.76, -0.03, 0.01], ["O", 0.01, 0.03, -2.76], ["O", 0.0, 2.76, 0.0], ["O", 0.0, -2.76, 0.0], ["O", 2.72, 2.73, -0.06], ["O", -0.06, -2.73, -2.72], ["O", -2.72, 2.73, 0.06], ["O", 0.05, -2.73, 2.72], ["O", 2.74, 0.06, -2.72], ["O", 2.72, -0.06, 2.74]], "0, not settled": [["Ce", 1.47, 1.5, -1.53], ["Ce", 1.48, -1.56, 1.47], ["Ce", -1.53, 1.5, 1.49], ["Ce", -1.51, -1.53, -1.5], ["O", -0.03, 2.74, -0.01], ["O", -0.03, 0.01, 2.75], ["O", 2.75, -0.05, -0.01], ["O", 0.04, 0.05, -2.8], ["O", 0.02, -2.8, 0.02], ["O", -2.8, -0.01, 0.02], ["O", 2.68, 2.71, -0.07], ["O", 2.69, -0.08, 2.72], ["O", -2.74, 2.72, 0.03], ["O", 0.04, -2.75, 2.72], ["O", 2.74, 0.04, -2.73], ["O", -0.08, 2.73, 2.74]]}}}, "notes": {"on all the methods": ["Charges from +1 to −1 were calculated, in a supercell of 60 atoms whose images lie 10.2 Å apart. There, at one mean-value k-point, away from Γ, VASP relaxed 14 defect structures with PBEsol, and then, with r²SCAN, the best at each charge that the defect held. A relaxation stops, often at its first step in the second functional, once it is predicted to gain under 4 meV more in the first or 8 meV in the second (16 after its first step), and that gain is counted. One that runs out of steps may have up to 50 meV left. The size correction (after Kumagai and Oba) uses a static permittivity of 28. Of the structures in PBEsol, 4 began from random distortions, at a charge of +1. Where PBEsol left other forms near the best there, the lowest few were relaxed in r²SCAN too. That stage found no clearly lower state that is counted.", "Much of the conduction-band bottom lies on Ce, whose 4f levels r²SCAN misplaces, so the defect's levels are less sure than usual. At a charge of −1 the extra electrons spread widely from each of the search's usual starting structures that settled in PBEsol, whose conduction band lies too low. A DX centre isn't ruled out.", "Only the nearest neighbours are listed, so longer bonds may be left out.", "Every value leaves out spin–orbit coupling, which in r²SCAN narrows the host's gap by 0.07 eV (3%).", "The host was relaxed with its symmetry kept. On a coarser k-mesh that both codes took, VASP's gap with the supercell's PAW files differs from our DFT code's in HSE06 by −0.149 eV (−4.1%), and in DD-RSH-CAM by −0.248 eV (−4.8%). The conduction-band bottom is set by our DFT code's gap, so depths below it from VASP's cells would change by as much against VASP's own.", "DD-RSH-CAM's share of exact exchange comes from the electronic permittivity in r²SCAN, and wasn't made self-consistent. Fitted to the screening in the random-phase approximation on r²SCAN's bands, its inverse range is 1.46 Å⁻¹.", "The search can still miss a lower structure. In 91 settled defects of a random sample, twelve further random starting structures at each charge that they held lowered the least energy at some Fermi level by over 0.1 eV in 11, in r²SCAN's first supercell. The median of those falls was 0.4 eV (17% of the gap), and the largest 1.9 eV. Counting unstable charges too, 27 of 424 states fell by over 0.1 eV. This record's values include no such further random structures.", "To scale any error here, 0.1 eV is 2.8% of this crystal's gap in HSE06. The tests and other runs of ours that the methods' notes cite mostly used earlier builds of the programs."], "on r²SCAN": ["Aligned by the mean electrostatic potential, HSE06's valence-band top lies 0.56 eV below r²SCAN's, and its conduction-band bottom 0.91 eV above r²SCAN's, whose gap is 2.16 eV with the supercell's settings. Unless it is said below, a deep level stays put while those edges move, so its depth changes by that edge's shift.", "With r²SCAN, VASP also relaxed the states that are stable or nearly so in a larger supercell, of 117 atoms whose images lie 12.8 Å apart, and corrected them likewise. That changed their energies by −0.08 eV at +1 and −0.09 eV at 0 with the electron trapped. The results include those changes, while the structures and the relaxation that follows a capture are the first cell's. Any other charge takes the change of the nearest one that was repeated without a trapped carrier. Counting from the valence-band top, the first cell alone gave (+1/0) at 3.24 eV. Not all of that is settled.", "It isn't known whether the defect can turn negative.", "At a charge of +1, it has 4 Ce at 2.61 Å and 6 O at 2.76 Å, where O had 4 Ce at 2.35 Å and 6 O at 2.72 Å. At a charge of 0 the defect has the localised electron. 88% of its orbital is on one Ce. The Ce's 7 bonds to O, of 2.20 to 2.51 Å, lengthen by 0.06 Å, and its bond to Cl, of 2.61 Å, lengthens by 0.02 Å.", "The following capture's numbers are only for information, and aren't settled, since the energy of one of its two charges isn't. At a charge of 0 the defect can capture a hole from the valence-band top, which frees 3.23 eV. The atoms then move, by 0.9 amu^½ Å in mass-weighted distance, and give 0.46 eV to phonons, so the emission peaks at 2.77 eV. Of that relaxation, 0.20 eV is the correction for the cell's size, mostly for the ions' polarisation beyond it. The motion and its forces are only those within the cell. By the forces that set off that motion, the phonons' mean energy is 62 meV, and so the Huang–Rhys factor is 7.5. That makes the band 0.40 eV wide at half its height in the cold, and 0.44 eV at 300 K. The two states' parabolas cross 4.1 eV up, which is the classical barrier to capture without light. Any error in HSE06's gap passes into these energies.", "An electron traps itself beside it by 0.40 eV, and in the perfect crystal by 0.25 eV, so the defect hardly binds it, and the energy and levels at a charge of 0 aren't counted.", "These numbers aren't settled, and are only for information. With the Fermi level at the valence-band top, the formation energy came out at 3.90 eV at a charge of 0. A localised carrier's energy is from an orbital of the distorted cell without it, and moves with its band edge from r²SCAN to HSE06. Counted from the valence-band top, the runs put the level (+1/0) at 3.23 eV.", "HSE06 often makes so wide a gap too narrow, by a few tenths of an eV or, in the widest, by over 2 eV, so levels may lie further from one edge or both than is given, and one just inside the true gap may be missed. The edges' error also passes into the formation energies of charged states, and of those with a shallow or localised carrier.", "The formation energies count from the elements at 0 K, and not from a real growth, since a compound that limits that is held out so that predictions can be checked on it. So they don't tell how readily the defect forms, and may be below zero."], "on HSE06": ["Our DFT code then relaxed the perfect cell and two of the defect's structures in HSE06, on the same lattice. The perfect cell's atoms hardly moved. The valence-band top is the perfect cell's highest level, moved by HSE06's step from its k-point to the true top, and the gap of 3.6 eV is HSE06's by our DFT code.", "The study in r²SCAN has these doubts. An electron traps itself beside it by 0.40 eV, and in the perfect crystal by 0.25 eV, so the defect hardly binds it, and the energy and levels at a charge of 0 aren't counted. The hybrid started only from its structures, so a level beside a charge of 0 isn't settled here either.", "At each structure's end our DFT code searched for a lower electronic state, with the net spin free. The atoms were held in that search, so it can miss a state that is lower only once they have moved. For the states that count it found none more than 0.03 eV lower.", "With r²SCAN, VASP also relaxed the states that are stable or nearly so in a larger supercell, of 117 atoms whose images lie 12.8 Å apart, and corrected them likewise. That changed their energies by −0.08 eV at +1 and −0.09 eV at 0. HSE06 wasn't run in that cell, and its energies at those charges are given the same changes. Any other charge takes the change of the nearest one that was repeated without a trapped carrier. Where its own electron is spread and not trapped, that state takes the change of the one without it.", "As the Fermi level rises through the gap, the defect's charge seems to go from +1 to 0. (+1/0) isn't settled, and came out 3.06 eV above the valence-band top and 0.56 eV below the conduction-band bottom. No negative state was found to be stable in the gap (but no starting structure put a second electron into the first one's distortion).", "Counting from the valence-band top, the study from r²SCAN's energies, in the same gap, has (+1/0) at 3.23 eV. That study's energy at a charge of 0 isn't plain r²SCAN's, whose self-interaction tends to spread a carrier. The trapped electron's energy is taken from its orbital, as calculated in the same structure without that carrier. Not all of that study's levels are settled.", "At a charge of +1, it has 4 Ce at 2.63 Å and 6 O at 2.78 Å, where O had 4 Ce at 2.35 Å and 6 O at 2.72 Å. At a charge of 0, with one unpaired electron and 91% of the atoms' spin on one Ce, it has 4 Ce at 2.61 to 2.67 Å and 6 O at 2.74 to 2.85 Å, where O had 4 Ce at 2.35 Å and 6 O at 2.72 Å.", "The defect's own relaxation in HSE06 gained 0.04 eV at +1 and 0.07 eV at 0. With self-interaction taken out, the study in r²SCAN traps an electron 0.40 eV from the conduction-band bottom, at a charge of 0. Methods can differ by half an eV or more on such a carrier, even on one structure.", "The following capture's numbers are only for information, and aren't settled, since its level isn't. At a charge of 0 the defect can capture a hole from the valence-band top, which frees 3.06 eV. The atoms then move, by 1.4 amu^½ Å in mass-weighted distance, and give 0.81 eV to phonons, so the emission peaks at 2.25 eV. Of that relaxation, 0.23 eV is the correction for the cell's size, mostly for the ions' polarisation beyond it. The motion and its forces are only those within the cell. By the forces that set off that motion, the phonons' mean energy is 63 meV, and so the Huang–Rhys factor is 13. That makes the band 0.53 eV wide at half its height in the cold, and 0.58 eV at 300 K. The two states' parabolas cross 1.6 eV up, which is the classical barrier to capture without light. Any error in HSE06's gap passes into these energies.", "HSE06 often makes so wide a gap too narrow, by a few tenths of an eV or, in the widest, by over 2 eV, so levels may lie further from one edge or both than is given, and one just inside the true gap may be missed."], "on DD-RSH-CAM": ["Our DFT code then relaxed the perfect cell and two of the defect's structures in DD-RSH-CAM, on the same lattice. The perfect cell's atoms hardly moved. The valence-band top is the perfect cell's highest level, moved by DD-RSH-CAM's step from its k-point to the true top, and the gap of 5.1 eV is DD-RSH-CAM's by our DFT code. DD-RSH-CAM's share of exact exchange falls from 100% at short range to 15% at long range, which is the inverse of the crystal's electronic permittivity, and is half way between at 0.3 Å. Where a band edge is made of f levels, DD-RSH-CAM's gap can be far too wide. In our tests of CeO₂ and ThO₂, whose f shells are empty, it is 5.0 and 7.3 eV, where HSE06 gives 3.6 and 6.1.", "The study in r²SCAN has these doubts. An electron traps itself beside it by 0.40 eV, and in the perfect crystal by 0.25 eV, so the defect hardly binds it, and the energy and levels at a charge of 0 aren't counted. The hybrid started only from its structures, so a level beside a charge of 0 isn't settled here either.", "At each structure's end our DFT code searched for a lower electronic state, with the net spin free. The atoms were held in that search, so it can miss a state that is lower only once they have moved. For the states that count it found none more than 0.03 eV lower.", "With r²SCAN, VASP also relaxed the states that are stable or nearly so in a larger supercell, of 117 atoms whose images lie 12.8 Å apart, and corrected them likewise. That changed their energies by −0.08 eV at +1 and −0.09 eV at 0. DD-RSH-CAM wasn't run in that cell, and its energies at those charges are given the same changes. Any other charge takes the change of the nearest one that was repeated without a trapped carrier. Where its own electron is spread and not trapped, that state takes the change of the one without it.", "As the Fermi level rises through the gap, the defect's charge seems to go from +1 to 0. (+1/0) isn't settled, and came out 3.51 eV above the valence-band top and 1.63 eV below the conduction-band bottom. No negative state was found to be stable in the gap (but no starting structure put a second electron into the first one's distortion).", "Counting from the valence-band top, the study from r²SCAN's energies, in HSE06's gap of 3.6 eV, has (+1/0) at 3.23 eV. That puts (+1/0) 0.40 eV below HSE06's conduction-band bottom. That study's energy at a charge of 0 isn't plain r²SCAN's, whose self-interaction tends to spread a carrier. The trapped electron's energy is taken from its orbital, as calculated in the same structure without that carrier. Not all of that study's levels are settled.", "At a charge of +1, it has 4 Ce at 2.65 Å and 6 O at 2.79 Å, where O had 4 Ce at 2.35 Å and 6 O at 2.72 Å. At a charge of 0, with one unpaired electron and 97% of the atoms' spin on one Ce, it has 4 Ce at 2.62 to 2.66 Å and 6 O at 2.75 to 2.87 Å, where O had 4 Ce at 2.35 Å and 6 O at 2.72 Å.", "The defect's own relaxation in DD-RSH-CAM gained 0.08 eV at +1 and 0.16 eV at 0. With self-interaction taken out, the study in r²SCAN traps an electron 0.40 eV from the conduction-band bottom, at a charge of 0. Methods can differ by half an eV or more on such a carrier, even on one structure.", "The following capture's numbers are only for information, and aren't settled, since its level isn't. At a charge of 0 the defect can capture a hole from the valence-band top, which frees 3.51 eV. The atoms then move, by 1.8 amu^½ Å in mass-weighted distance, and give 1.02 eV to phonons, so the emission peaks at 2.49 eV. Of that relaxation, 0.25 eV is the correction for the cell's size, mostly for the ions' polarisation beyond it. The motion and its forces are only those within the cell. By the forces that set off that motion, the phonons' mean energy is 64 meV, and so the Huang–Rhys factor is 16. That makes the band 0.60 eV wide at half its height in the cold, and 0.65 eV at 300 K. The two states' parabolas cross 1.5 eV up, which is the classical barrier to capture without light. Any error in DD-RSH-CAM's gap passes into these energies."]}, "run_times": ["HSE06 single point, with a search for lower states, in our DFT code, 2 runs (60 atoms): 243 to 368 s each on 8 vCPUs (AMD EPYC, Intel Xeon).", "HSE06 relaxation, with a search for lower states, in our DFT code, 3 runs (60 atoms): 157 to 3,479 s each on 8 vCPUs (AMD EPYC, Intel Xeon).", "HSE06 band edges of the host in our DFT code (3 atoms): 9 s on 16 vCPUs (AMD EPYC).", "DD-RSH-CAM single point, with a search for lower states, in our DFT code, 2 runs (60 atoms): 793 to 804 s each on 8 vCPUs (AMD EPYC, Intel Xeon).", "DD-RSH-CAM relaxation, with a search for lower states, in our DFT code, 3 runs (60 atoms): 226 to 8,302 s each on 8 vCPUs (AMD EPYC, Intel Xeon).", "DD-RSH-CAM band edges of the host in our DFT code (3 atoms): 10 s on 16 vCPUs (AMD EPYC).", "HSE06 single point of a reference in our DFT code, 2 runs (2 atoms): 6 to 10 s each on 8 vCPUs (AMD EPYC).", "r²SCAN single point, with a search for lower states, in our DFT code, 3 runs (60 atoms): 41 to 102 s each on 8 vCPUs (AMD EPYC, Intel Xeon).", "r²SCAN single point of a reference in our DFT code, 2 runs (2 atoms): 4 to 9 s each on 8 vCPUs (AMD EPYC)."]}